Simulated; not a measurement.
{"formula": "LaZn3Ga", "space_group": "I4mm", "property": "electric field gradients and quadrupole couplings", "method": {"name": "r²SCAN", "program": "dft", "known_error": "In our tests on 74 crystals, 83 quadrupole couplings of various elements lay typically 10% from the measured ones, and within 25% four times in five, though small ones can be far off."}, "notes": ["The gradients are for atoms at rest. Vzz is the tensor's principal value of largest size. A coupling is the size of eQVzz/h, for the isotope's tabulated quadrupole moment Q (Stone, IAEA, INDC(NDS)-0833, 2021). A site's number counts its element's sites in the structure's order."], "caution": "Some of these results are doubtful; see the notes after them.", "values": {"sites": {"La": {"Vzz_1e21_V_per_m2": 7.15, "asymmetry": 0.0, "isotope": "139La", "quadrupole_coupling_size_MHz": 35.6, "highest_NQR_line_MHz": 7.63}, "Zn1": {"Vzz_1e21_V_per_m2": 0.53, "asymmetry": 0.0, "isotope": "67Zn", "quadrupole_coupling_size_MHz": 1.57, "highest_NQR_line_MHz": 0.471}, "Zn2": {"Vzz_1e21_V_per_m2": -3.06, "asymmetry": 0.35, "isotope": "67Zn", "quadrupole_coupling_size_MHz": 9.03, "highest_NQR_line_MHz": 2.65}, "Ga": {"Vzz_1e21_V_per_m2": 2.8, "asymmetry": 0.0, "Vzz_axis": "along c (towards a neighbouring Zn)", "isotope": "69Ga", "quadrupole_coupling_size_MHz": 11.6, "highest_NQR_line_MHz": 5.78}}}, "structure": {"cell": {"a": 4.304, "c": 10.478}, "sites": [["La", "2a", 0, 0, 0], ["Zn", "2a", 0, 0, 0.3779], ["Zn", "4b", 0, 0.5, 0.2492], ["Ga", "2a", 0, 0, 0.6157]], "relaxed_in": "r²SCAN", "starting_structure": "a calculated one from the Alexandria database"}, "ground_state": {"method": "r²SCAN", "program": "dft", "energy_above_hull_meV_per_atom": 0, "magnetic_order": "none"}, "notes_on_the_results": {"notes": ["By Löwdin's projections, Ga's p orbital along the axis of Vzz holds 1.04 electrons, and the two across it 1.07 each on average. These counts move charge from anions to cations, so they compare only between sites with like neighbours, and to about 0.03 electron. In our tests an imbalance of under 0.2 electron followed the gradient poorly.", "At La, Zn1 and Zn2, a coarser mesh of k-points may change the gradient by up to a quarter, or by 0.04 × 10²¹ V/m² where it is small."]}, "run_times": {"this_property": ["r²SCAN single point with electric field gradients, 2 runs (5 atoms): 27 s (1,944 k-points) and 47 s (4,000 k-points) on 4 vCPUs (AMD EPYC).", "r²SCAN single point (5 atoms, 864 k-points): 20 s on 4 vCPUs (AMD EPYC).", "Together these used 6.3 vCPU-minutes."]}}